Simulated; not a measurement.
{"formula": "Ga4Sb3As", "space_group": "P-43m", "property": "quasiparticle band gap", "method": {"name": "G₀W₀ from HSE06, without phonons or spin–orbit coupling", "program": "dft", "known_error": "In our tests on six crystals whose gaps in r²SCAN are too narrow to start from, G₀W₀ from HSE06 without spin–orbit coupling was 0.1 to 0.5 eV wider than the measured gap."}, "notes": ["Spin–orbit coupling on Sb can narrow the gap by tenths of an eV or more where its p or d states form a band edge, above all a degenerate one.", "The DFT code gives the quasiparticle levels, and our own scripts extrapolate them in plane waves and k-points and interpolate them onto a denser mesh of k-points."], "values": {"band_gap_eV": 0.65, "gap_type": "indirect", "valence_top_at": "Γ", "conduction_bottom_at": "R", "least_direct_gap_eV": 0.85, "least_direct_gap_at": "Γ", "numerical_error_eV": 0.06, "quasiparticle_weight_at_valence_top": 0.78, "quasiparticle_weight_at_conduction_bottom": 0.79, "gap_between_the_same_states_in_HSE06_eV": 0.47, "gap_between_the_same_states_with_bare_exchange_eV": 4.5, "band_gap_with_spin_orbit_eV": null}, "measured": ["Measured on GaAs0.25Sb0.75 (alloy, F-43m): band gap 0.68 eV (polycrystal, 300 K, optical)."], "structure": {"cell": {"a": 5.993}, "sites": [["Ga", "4e", 0.241, 0.241, 0.241], ["Sb", "3c", 0, 0.5, 0.5], ["As", "1a", 0, 0, 0]], "relaxed_in": "r²SCAN+rVV10", "starting_structure": "an ordered model of a disordered alloy, made by putting other elements into a structure from the Materials Project or the Crystallography Open Database and relaxing it with the learned potential PET-OMat"}, "ground_state": {"method": "r²SCAN+rVV10", "program": "dft", "energy_above_hull_meV_per_atom": 24, "band_gap_eV": 0.12, "band_gap_with_spin_orbit_eV": 0.0, "magnetic_order": "none"}, "notes_on_the_results": {"notes": ["On 128 k-points, with the screening and the empty bands cut off at 100 eV, G₀W₀'s gap is an unconverged 0.64 eV. Extrapolating the mesh, from 54 and 128 points, changes that by +0.02 eV. Extrapolating the basis, by runs with harder PAW files and cutoffs of up to 260 eV on a coarser mesh, and by a remainder that is fitted to higher cutoffs in small cells, changes it by −0.02 eV. The numerical error is about ±0.06 eV, mostly from the basis.", "The gap with spin–orbit coupling isn't given as a value. The coupling leaves r²SCAN with little or no gap. Adding its shifts all the same would leave 0.45 eV, which may be far out."]}, "run_times": {"this_property": ["G₀W₀@HSE06 quasiparticle energies with their ground state, 2 runs (8 atoms, 545 bands, 100 eV screening cutoff): 15 s (2 k-points) and 99 s (32 k-points) on 4 vCPUs.", "G₀W₀@HSE06 quasiparticle energies with their ground state, 5 runs (8 atoms): from 17 s (2 k-points, 607 bands, 105 eV screening cutoff) to 73 s (128 k-points, 545 bands, 100 eV screening cutoff) on 16 vCPUs (AMD EPYC), summing to 3.4 min.", "r²SCAN+rVV10 single point with band energies, 2 runs (8 atoms, 108 k-points, bands at 8 k-points): 7 to 8 s each on 4 vCPUs (AMD EPYC).", "r²SCAN single point, 2 runs (8 atoms): 6 s (54 k-points) and 9 s (256 k-points) on 4 vCPUs (AMD EPYC).", "r²SCAN single point with band energies, 3 runs (8 atoms, 108 k-points): from 7 s (bands at 3 k-points) to 15 s (bands at 51 k-points) on 4 vCPUs (AMD EPYC), summing to 31 s.", "r²SCAN+SOC single point with band energies (8 atoms, 5×5×5 k-mesh, with a search for the band edges over many further k-points): 14 s on 16 vCPUs (AMD EPYC).", "Together these used 69 vCPU-minutes."]}}